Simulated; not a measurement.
{"formula": "CrPd6Bi", "space_group": "P4/mmm", "property": "orbital make-up of the electronic states", "method": {"name": "r²SCAN, with Löwdin's projections of the states", "program": "our DFT code", "known_error": "In our tests on 61 crystals, our DFT code and VASP agreed within 0.05 eV on a centre and 1 point on a share nine times in ten, but another choice of orbitals often changes a share by 10 to 60% of itself, and typically moves a centre by 0.1 eV, or by 0.3 for an early metal's d and 0.7 for a metal's p."}, "notes": ["Our DFT code projects the states on free atoms' orbitals, made orthogonal by Löwdin's method, and our own script averages over energy, so counts and shares are approximate.", "A shell's centre is the mean energy of the middle 80% of its filled states, over all its element's atoms, and its marks are the means around their 10% and 90% points. Its count includes its share of the bonds, so a formally empty shell has one too.", "Energies are from the Fermi level, and states are counted down to −12 eV, or −17 for Cr 3d, Bi 6s and Bi 6p. A shell may have gaps between its marks, so its centre is a mean and needn't be a level. Weight in a distant band can pull a mark far out, and the centre too.", "Densities of states are of both spins, and are converged to about 5%, except beside narrow peaks and in dips. Those at the Fermi level are averaged over about 0.1 eV, so beside a steep edge they take in its tail.", "The rest of the states lies in shells that aren't named, such as most elements' outer s, or in no orbital, as between the atoms. Most metals' empty p shells aren't projected on, so their neighbours' counts and shares take in part of that weight.", "These states are calculated without spin–orbit coupling, which would split Bi 6p.", "The remaining notes are on the crystal's structure and ground state.", "r²SCAN puts the magnetic metals Cr, Fe and Co too low in energy beside many of their compounds, so one that has been made can seem unstable, most of all where that element is among its competing phases.", "r²SCAN can give a metal moments that are too large, or that the real one lacks, and can choose the wrong order."], "values": {"filled_shells": {"Cr 3d": {"electrons_per_atom": 4.8, "centre_eV": -1.7, "lower_mark_eV": -4.1, "upper_mark_eV": -0.2}, "Pd 4d": {"electrons_per_atom": 9.4, "centre_eV": -2.69, "lower_mark_eV": -4.5, "upper_mark_eV": -0.8}, "Bi 6s": {"electrons_per_atom": 1.7, "centre_eV": -11.34, "lower_mark_eV": -12.6, "upper_mark_eV": -2.5}, "Bi 6p": {"electrons_per_atom": 2.9, "centre_eV": -4.6, "lower_mark_eV": -6.2, "upper_mark_eV": -1.3}}, "states_at_the_fermi_level_per_eV_per_atom": 0.77, "mean_states_per_eV_per_atom_in_ranges_from_the_fermi_level": {"−1.5 to 0 eV": 1.26, "−0.3 to 0 eV": 1.07, "0 to 0.3 eV": 0.56, "0 to 1.5 eV": 0.41}, "shares_at_the_fermi_level_percent": {"Pd 4d": 56, "Cr 3d": 29, "Bi 6p": 6, "Bi 6s": 1, "the rest": 8}, "states_at_the_fermi_level_per_eV_per_atom_of_its_element": {"Cr 3d": 1.77, "Pd 4d": 0.57, "Bi 6s": 0.074, "Bi 6p": 0.38}}, "structure": {"cell": {"a": 4.011, "c": 7.94}, "sites": [["Cr", "1a", 0, 0, 0], ["Pd", "1c", 0.5, 0.5, 0], ["Pd", "1d", 0.5, 0.5, 0.5], ["Pd", "4i", 0, 0.5, 0.2377], ["Bi", "1b", 0, 0, 0.5]], "relaxed_in": "r²SCAN", "starting_structure": "a calculated one from the Alexandria database"}, "ground_state": {"method": "r²SCAN", "program": "our DFT code", "energy_above_hull_meV_per_atom": 13, "magnetic_order": "antiferromagnetic"}, "notes_on_the_results": {"notes": ["Within 1.5 eV of the Fermi level the density of states, per eV and atom and averaged over about 0.1 eV, is highest (2.07) at the lower end of that range. Within 1.5 eV of the Fermi level it is lowest (0.28) at +0.60 eV."]}, "run_times": {"this_property": ["Our DFT code, r²SCAN single point with density of states (16 atoms, 180 k-points, 1,296-point k-mesh for the density of states, spin-polarised): 81 s on 16 vCPUs (AMD EPYC)."]}}